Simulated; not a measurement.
{"formula": "MgO", "space_group": "Fm-3m", "property": "sound speeds, the Debye temperature, and rough estimates of the thermal conductivity", "method": {"name": "Christoffel's equation for sound, starting from the crystal as relaxed in r²SCAN", "program": "VASP 6.6.1", "run_in": "r²SCAN", "by_quantity": ["Debye temperature, longitudinal speed of sound, transverse speed of sound: r²SCAN, from the elastic constants"], "in_general": "The elastic constants, from strained cells in the ground state's own method, give the speeds and the Debye temperature. Cahill's model gives the conductivity of a glass, and Slack's formula a rough one for the crystal, with no scattering calculated and the anharmonicity guessed from Poisson's ratio. In our test on 51 measured crystals, with r²SCAN's elastic constants, Slack's was typically off by a factor of 2.6, either way. The ground state's own program gives the stresses. Our own scripts fit the elastic constants to them, and apply the published formulas."}, "values": {"longitudinal_sound_speed_of_a_polycrystal_in_km/s": 9.89, "shear_sound_speed_of_a_polycrystal_in_km/s": 6.17, "Debye_mean_of_the_sound_speeds_in_km/s": 6.78, "highest_sound_speed_in_any_direction_in_km/s": 10.27, "lowest_sound_speed_in_any_direction_in_km/s": 5.55, "acoustic_impedance_of_a_polycrystal_in_MRayl": 35.9, "Debye_temperature_from_the_elastic_constants_in_K": 963, "least_lattice_thermal_conductivity_at_300_K_by_Cahill's_model_in_W/(m_K)": 1.74, "lattice_thermal_conductivity_at_300_K_by_Slack's_formula_in_W/(m_K)": 178.1}, "structure": {"cell": {"a": 4.195}, "sites": [["Mg", "4a", 0, 0, 0], ["O", "4b", 0.5, 0.5, 0.5]], "relaxed_in": "r²SCAN", "starting_structure": "a measured one from the Crystallography Open Database"}, "notes_on_the_results": {"notes": ["Sound, from the elastic constants by VASP's r²SCAN: in a polycrystal 9.89 km/s lengthwise and 6.17 in shear, from a bulk modulus of 170 GPa, a shear modulus of 138 GPa and a density of 3.63 g/cm³. Its acoustic impedance is 35.9 MRayl.", "The three waves' speeds in km/s are 9.38, 6.63 and 6.63 along a. Over all directions they range from 5.55 to 10.27.", "Debye temperature: 963 K, from a mean speed of 6.78 km/s, which is over the single crystal's directions and weights the slowest waves most.", "Cahill's model gives 1.74 W/(m K) at 300 K for the conductivity that its lattice would have as a glass, which is roughly the least that it could have.", "Slack's formula gives 180 W/(m K) at 300 K, for 2 atoms in the primitive cell and a Grüneisen parameter of 1.22, which is only guessed from Poisson's ratio, 0.18. No scattering of phonons was calculated."]}, "run_times": {"this_calculation": ["The learned potential PET-OMat, finite-difference Hessian to precondition DFT's relaxation, 2 runs (2 atoms): 1 s each on 4 vCPUs (AMD EPYC).", "VASP, r²SCAN relaxation in a fixed cell for the elastic constants, 2 runs (2 atoms, 10×10×10 k-mesh, 1 step): 19 to 20 s each on 4 vCPUs (AMD EPYC).", "Together these used 2.7 vCPU-minutes."]}}